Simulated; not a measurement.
{"formula": "Mn6O7F5", "space_group": "Cm", "property": "band gap and magnetic moments under pressure", "method": {"name": "r²SCAN+U (U = 1.7 eV on Mn), from cells of slightly less and more volume with the shape and atoms relaxed, at 0 K", "program": "dft", "known_error": "In our tests of r²SCAN on nine mostly stiff crystals without moments, the gap's dE/d ln V was on average 1.0 eV from the measured one and its dE/dP 7 meV per GPa, though a soft crystal's error per GPa can be many times that, and those tests say nothing of a magnet's slopes."}, "notes": ["The remaining notes are on the crystal's structure and ground state.", "In our tests on oxides, the gap in r²SCAN with a U missed measured ones by 0.5 eV on average, and was about as often too wide as too narrow.", "r²SCAN+U can choose the wrong magnetic order, or give one to a crystal that really has none."], "caution": "Some of these results are doubtful; see the notes after them.", "structure": {"cell": {"a": 9.178, "b": 6.163, "c": 7.886, "beta": 117.65}, "sites": [["Mn", "2a", 0, 0, 0], ["Mn", "2a", 0.0094, 0, 0.4871], ["Mn", "2a", 0.3375, 0, 0.8335], ["Mn", "2a", 0.3496, 0, 0.3227], ["Mn", "2a", 0.666, 0, 0.1793], ["Mn", "2a", 0.6683, 0, 0.6482], ["O", "2a", 0.575, 0, 0.3909], ["O", "4b", 0.0007, 0.3025, 0.0052], ["O", "4b", 0.1734, 0.1976, 0.6608], ["O", "4b", 0.3427, 0.3048, 0.3227], ["F", "2a", 0.127, 0, 0.2973], ["F", "2a", 0.2174, 0, 0.0184], ["F", "2a", 0.4627, 0, 0.6389], ["F", "2a", 0.7684, 0, 0.9317], ["F", "2a", 0.885, 0, 0.6891]], "relaxed_in": "r²SCAN+U (U = 1.7 eV on Mn)", "starting_structure": "a calculated one from the Materials Project"}, "values": {"gap_slope_with_pressure_meV_per_GPa": null, "gap_slope_with_log_volume_eV": null, "least_direct_gap_slope_with_log_volume_eV": null, "log_moment_slope_with_log_volume": 0.15, "hydrostatic_bulk_modulus_GPa": 101}, "ground_state": {"method": "r²SCAN+U", "program": "dft", "energy_above_hull_meV_per_atom": 27, "band_gap_eV": 1.62, "magnetic_order": "antiferromagnetic"}, "notes_on_the_results": {"notes": ["With 2% less and more volume (steps of 0.02 in ln V), and the shape and atoms relaxed, in the same magnetic order, the pressure changes by +2.19 and −1.84 GPa, which is a bulk modulus of 101 GPa. Each 1% of volume changes a by 0.45%, b by 0.17% and c by 0.65%, and the angles too.", "The r²SCAN+U gap changes by −77 meV when squeezed and by +31 meV when stretched. Those make no single slope. The squeezed side alone gives a dE/d ln V of 3.85 eV and the stretched side 1.57, and neither counts as a result.", "The least direct gap changes by −75 meV when squeezed and by +49 meV when stretched. Those make no single slope. The squeezed side alone gives a dE/d ln V of 3.77 eV and the stretched side 2.44, and neither counts as a result.", "The integral of the spin density's size, which is 1.30 μB per atom, changes by −0.29% when squeezed and by +0.30% when stretched, so d ln m/d ln V is 0.15."]}, "run_times": {"this_property": ["r²SCAN+U relaxation in a fixed cell, 9 runs (36 atoms, 120 k-points, spin-polarised): from 3.7 min (4 steps) to 8.5 min (7 steps) on 16 vCPUs (AMD EPYC), summing to 58 min.", "r²SCAN+U single point with band energies, 3 runs (36 atoms, 120 k-points, spin-polarised): from 1.9 min (bands at 70 k-points) to 2.6 min (bands at 71 k-points) on 16 vCPUs, summing to 7.0 min.", "Together these used 17 vCPU-hours."]}}